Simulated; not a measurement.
{"formula": "CaPdAuBi", "space_group": "F-43m", "property": "Bader charges", "method": {"name": "r²SCAN, with Bader's analysis of the density", "program": "our DFT code", "known_error": "In our tests on over 100 crystals, our DFT code's and VASP's mean charges of an element differed by 0.01 e in the median, and by about 0.3 e at most, in perchlorates, where our DFT code's match a calculation with all the electrons."}, "notes": ["A Bader charge is not an oxidation state: in a salt it's usually smaller, and in an alloy it also counts how the atoms share the space.", "Our own script averages the atoms' charges, and gives any maximum of the density on a bond between two like atoms of a non-metal or metalloid to those atoms.", "Electrons between the atoms, as in an electride, count as an atom's unless the density has a maximum there.", "The values leave out spin–orbit coupling."], "structure": {"cell": {"a": 7.029}, "sites": [["Ca", "4a", 0, 0, 0], ["Pd", "4c", 0.25, 0.25, 0.25], ["Au", "4d", 0.75, 0.75, 0.75], ["Bi", "4b", 0.5, 0.5, 0.5]], "relaxed_in": "r²SCAN", "starting_structure": "a calculated one from the Open Quantum Materials Database"}, "values": {"mean_charges_e": {"Ca": 1.39, "Pd": -0.65, "Au": -0.85, "Bi": 0.11}, "mean_basin_volumes_Å3": {"Ca": 12.8, "Pd": 22.9, "Au": 25.6, "Bi": 25.5}}, "ground_state": {"method": "r²SCAN", "program": "our DFT code", "energy_above_hull_meV_per_atom": 132, "magnetic_order": "none"}, "notes_on_the_results": {"notes": ["The remaining notes are on the crystal's structure and ground state.", "Spin–orbit coupling takes the ground state's density of states at the Fermi level from 0.32 to 0.25 per eV per atom."]}, "run_times": {"this_property": ["Our DFT code, r²SCAN single point with Bader charges (4 atoms, 14×14×14 k-mesh): 13 s on 4 vCPUs (AMD EPYC)."]}}